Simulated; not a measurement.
{"material": "amorphous SiO₂/largely crystalline HfO₂ with an oxide layer of 75% Ge and 25% Ce", "family": "dipole layers between amorphous silica and largely crystalline hafnia", "design": {"dopant": "Ge", "codopant": "Ce", "share": 25}, "added_cations_1e14_per_cm2": {"Ce": 1.81, "Ge": 5.44}, "method": "Learned potentials made this structure. NEP89 quenched the two films, and PET-MAD relaxed them, and then, with every mass set to 25 u, melted the middle of the stack at 5000 K, held it at 3200 K for 4.5 ps, cooled it to 1400 K in 9 ps and then to 100 K, and relaxed it. r²SCAN at 500 eV (PAW, Γ point, dipole correction) then relaxed it for up to 12 steps, towards 0.12 eV/Å. Atoms tagged 0 stayed where the potentials put them, and those tagged 2 moved as one body. The undoped stacks' and crystalline oxides' values were calculated beforehand in the DFT code, with the same PAW files. A threshold shift is the vacuum step of a blank, which is the same stack with a layer of HfO₂, less this stack's.", "check_against_measurements": "This method missed its check: for six elements, differences between mean shifts were 0.32 V off, where 0.25 was allowed and predicting no change gives 0.44. That supports a large change's direction, and not its size. The other quantities are unchecked. No measured shift was compared for Ce. No measured shift was compared for Ge.", "limits": "There is no silicon channel, gate metal or fixed charge, and the layer was put at the interface by hand. The potentials have no explicit long-range electrostatics. PET-MAD's energies favour large dipoles more than r²SCAN's do, so it probably exaggerates differences between layers. The slab's free faces can set its gap. The melt's height is fixed by an assumed volume for each oxide, which the added thickness mostly repeats.", "note": "This is one small glass. Its step scatters from glass to glass by 0.6 to 1.2 V, depending on the layer, so only the mean of many is a prediction. A state's shares are as the DFT code divides it among the atoms, and another division would give other shares.", "zero_of_the_shifts": "The blank only adds HfO₂ to HfO₂, which should shift nothing, yet its vacuum step lies 0.26 ± 0.05 V from that of the stack with no layer, for an unknown cause. So the zero of these shifts is unsure by about that much, and those from the blank were mostly more negative than the measured ones.", "threshold_shift_of_all_cells_V": {"mean": -0.281, "standard_error": 0.07, "cells": 121, "mean_from_the_stack_with_no_layer": -0.006}, "left_out_of_the_mean_because": "the gap was under 0.2 eV", "r2SCAN": {"vacuum_step_hafnia_less_silica_eV": 0.346, "slab_gap_eV": 0.077, "highest_filled_state_shares": {"Si": 0.0, "O": 0.95, "Hf": 0.05, "Ge": 0.0, "Ce": 0.0}, "lowest_empty_state_shares": {"Si": 0.0, "O": 0.03, "Hf": 0.0, "Ge": 0.0, "Ce": 0.97}, "threshold_shift_V": -1.613, "largest_force_left_eV_per_angstrom": 0.415, "dopants": {"Ce": {"effective_coordination_number": 4.6, "oxygen_bond_angstrom": 2.191, "share_of_its_oxygens_on_Si": 0.5, "share_of_its_oxygens_on_Hf": 0.6}, "Ge": {"effective_coordination_number": 4.05, "oxygen_bond_angstrom": 1.766, "share_of_its_oxygens_on_Si": 0.22, "share_of_its_oxygens_on_Hf": 0.7}}, "Si_O_Si_bridges": 42, "oxygens_on_one_Si": 12, "O_O_bonds": 0}, "structure_from_the_learned_potentials": {"cell_angstrom": [10.5, 10.5, 29.0], "elements": "Si O Si O O O O O O Si O O Si O O O Si O O O Si O O O Si O O O O O Si O Si Si Si Si Si Si O O O O O Si Si O O O Si O O Si O Si Si O O Si O Si O O O O Si O O O O O Si O O O O Hf O O O O Hf O O Hf O Hf Hf O O O O O Hf O Hf O Hf O Hf Hf Hf O Hf O Hf O Hf O Hf O O Hf O O Hf O Hf O O O O O O Hf Hf Hf Hf O O O O Hf O O O O O O O O O Hf O O Ge O Ge O O O O O O O O O O Ce Ge Ce Ge O O O O O Ge Ge", "tags": "110101100111101110000000111110101111000111001001001010011001101110010001122221121222121211112112111212122211222112112211121112211222222211112212111111111111111111111111", "positions_angstrom": [[9.878, 3.608, 12.481], [4.02, 2.444, 13.556], [9.562, 9.841, 6.373], [10.5, 7.619, 11.162], [8.583, 8.67, 5.765], [1.166, 1.26, 17.337], [0.903, 3.061, 12.292], [3.155, 3.699, 7.929], [9.185, 4.072, 5.669], [4.666, 3.854, 10.73], [3.059, 7.466, 9.698], [2.601, 0.536, 12.247], [7.757, 8.083, 9.559], [2.905, 9.26, 7.661], [3.648, 10.015, 10.031], [5.951, 3.18, 10.033], [2.711, 8.971, 9.225], [1.441, 1.63, 7.364], [7.373, 2.01, 5.848], [2.531, 6.176, 7.378], [7.741, 3.559, 6.3], [5.068, 5.57, 7.658], [2.299, 7.861, 5.438], [6.284, 1.317, 8.12], [3.672, 10.001, 11.645], [1.193, 2.968, 9.641], [9.058, 9.025, 9.524], [4.878, 4.538, 12.25], [10.079, 0.042, 11.23], [8.574, 0.166, 7.39], [6.55, 9.481, 11.965], [7.752, 3.458, 7.955], [7.035, 7.896, 14.631], [7.043, 2.441, 9.05], [5.155, 3.566, 13.66], [8.761, 1.002, 11.328], [7.122, 0.737, 6.863], [2.515, 6.272, 5.761], [0.587, 4.054, 7.384], [3.31, 8.528, 12.248], [5.191, 10.33, 12.079], [4.108, 5.14, 9.835], [2.121, 0.061, 5.46], [1.067, 1.28, 5.795], [9.349, 6.424, 11.381], [4.037, 5.784, 5.284], [10.129, 0.573, 5.461], [1.192, 9.345, 9.622], [3.575, 5.255, 8.213], [0.416, 9.106, 6.885], [6.67, 3.097, 13.479], [7.108, 8.424, 6.464], [9.162, 1.823, 18.278], [5.492, 5.781, 6.098], [1.964, 9.177, 6.335], [6.616, 8.738, 10.508], [6.72, 8.361, 13.095], [1.657, 3.068, 8.1], [7.347, 8.009, 8.024], [1.841, 3.471, 11.035], [8.221, 6.664, 10.225], [6.373, 9.893, 6.305], [6.596, 9.65, 17.241], [3.376, 2.898, 10.931], [10.364, 9.126, 10.45], [0.985, 2.749, 5.086], [1.237, 5.369, 5.213], [8.155, 1.682, 9.975], [6.233, 7.219, 5.832], [6.572, 4.59, 5.772], [0.334, 4.105, 5.783], [8.85, 6.71, 12.868], [9.673, 4.813, 11.381], [2.305, 8.266, 22.093], [0.542, 3.333, 23.908], [4.054, 7.153, 22.38], [5.8, 5.746, 21.894], [9.557, 9.516, 18.134], [4.084, 1.505, 20.158], [7.558, 0.526, 23.845], [9.954, 8.185, 16.572], [4.05, 3.337, 23.907], [0.549, 0.524, 23.851], [4.048, 1.902, 22.382], [5.906, 6.903, 18.178], [0.554, 7.15, 22.387], [5.216, 2.647, 16.782], [7.546, 3.336, 23.904], [3.913, 1.124, 17.335], [9.316, 4.126, 13.944], [1.041, 4.265, 16.389], [3.029, 5.586, 17.804], [9.296, 4.485, 23.482], [7.417, 2.056, 20.313], [0.349, 3.104, 17.793], [2.292, 0.489, 21.897], [7.658, 3.199, 18.599], [7.484, 4.688, 19.932], [4.882, 9.958, 16.299], [2.296, 4.485, 23.482], [7.37, 8.5, 18.608], [5.798, 3.017, 22.087], [9.167, 5.987, 19.669], [4.047, 5.776, 23.848], [0.544, 1.899, 22.38], [4.06, 8.585, 23.908], [5.962, 0.688, 19.834], [0.594, 6.359, 20.14], [5.799, 4.486, 23.476], [7.554, 8.585, 23.906], [5.805, 8.269, 22.085], [5.697, 5.557, 19.739], [0.47, 1.002, 19.964], [9.297, 5.745, 21.901], [2.416, 5.247, 19.764], [7.862, 10.124, 19.819], [9.307, 9.738, 23.478], [9.308, 8.267, 22.093], [7.515, 7.171, 20.284], [1.718, 3.372, 19.163], [3.899, 8.425, 17.302], [0.559, 8.582, 23.914], [5.655, 4.268, 17.996], [7.745, 2.16, 14.913], [2.406, 0.999, 19.148], [7.549, 1.901, 22.376], [5.807, 9.735, 23.477], [8.747, 7.102, 18.009], [7.476, 3.288, 16.43], [5.802, 0.493, 21.894], [7.545, 5.778, 23.854], [7.554, 7.152, 22.381], [4.051, 0.526, 23.85], [2.295, 3.013, 22.096], [9.303, 0.492, 21.89], [2.29, 5.741, 21.898], [3.864, 7.037, 20.075], [2.932, 6.241, 15.234], [4.12, 4.472, 20.232], [8.327, 8.53, 15.305], [0.548, 5.774, 23.859], [2.306, 9.735, 23.482], [5.585, 8.125, 15.336], [9.296, 3.02, 22.088], [1.726, 5.877, 16.465], [7.689, 0.107, 12.127], [3.891, 8.488, 19.057], [1.016, 7.187, 17.323], [9.463, 4.375, 18.471], [10.138, 6.426, 15.382], [1.854, 5.09, 11.197], [7.221, 6.224, 14.811], [9.5, 1.391, 15.426], [2.575, 9.589, 19.315], [6.043, 1.242, 15.501], [1.575, 1.638, 14.649], [6.288, 1.733, 18.166], [4.792, 6.241, 16.417], [0.577, 0.696, 15.729], [3.2, 6.58, 11.67], [8.91, 5.82, 14.378], [0.626, 9.503, 15.617], [3.761, 10.28, 14.688], [5.408, 9.245, 19.544], [9.018, 2.245, 12.338], [4.949, 4.144, 15.189], [3.002, 1.074, 13.866], [9.433, 0.362, 19.286]]}, "structure_after_r2SCAN": {"cell_angstrom": [10.5, 10.5, 29.0], "elements": "Si O Si O O O O O O Si O O Si O O O Si O O O Si O O O Si O O O O O Si O Si Si Si Si Si Si O O O O O Si Si O O O Si O O Si O Si Si O O Si O Si O O O O Si O O O O O Si O O O O Hf O O O O Hf O O Hf O Hf Hf O O O O O Hf O Hf O Hf O Hf Hf Hf O Hf O Hf O Hf O Hf O O Hf O O Hf O Hf O O O O O O Hf Hf Hf Hf O O O O Hf O O O O O O O O O Hf O O Ge O Ge O O O O O O O O O O Ce Ge Ce Ge O O O O O Ge Ge", "tags": "110101100111101110000000111110101111000111001001001010011001101110010001122221121222121211112112111212122211222112112211121112211222222211112212111111111111111111111111", "positions_angstrom": [[9.9, 3.824, 12.496], [4.149, 2.67, 13.478], [9.562, 9.841, 6.373], [10.588, 7.79, 11.057], [8.583, 8.67, 5.765], [1.12, 1.801, 17.53], [0.914, 3.236, 12.306], [3.155, 3.699, 7.929], [9.185, 4.072, 5.669], [4.65, 4.008, 10.699], [2.959, 7.634, 9.765], [2.643, 0.769, 12.226], [7.794, 8.222, 9.543], [2.905, 9.26, 7.661], [3.652, 10.177, 10.009], [5.895, 3.286, 9.967], [2.692, 9.139, 9.241], [1.441, 1.63, 7.364], [7.373, 2.01, 5.848], [2.531, 6.176, 7.378], [7.741, 3.559, 6.3], [5.068, 5.57, 7.658], [2.299, 7.861, 5.438], [6.284, 1.317, 8.12], [3.701, 10.215, 11.631], [1.194, 3.025, 9.648], [9.103, 9.149, 9.451], [4.876, 4.776, 12.154], [10.059, 0.207, 11.211], [8.574, 0.166, 7.39], [6.579, 9.652, 11.953], [7.752, 3.458, 7.955], [7.003, 8.097, 14.619], [6.999, 2.481, 9.052], [5.19, 3.891, 13.605], [8.756, 1.175, 11.388], [7.122, 0.737, 6.863], [2.515, 6.272, 5.761], [0.587, 4.054, 7.384], [3.328, 8.718, 12.203], [5.237, 10.532, 11.975], [4.048, 5.271, 9.808], [2.121, 0.061, 5.46], [1.067, 1.28, 5.795], [9.424, 6.617, 11.354], [4.037, 5.784, 5.284], [10.129, 0.573, 5.461], [1.195, 9.612, 9.578], [3.575, 5.255, 8.213], [0.416, 9.106, 6.885], [6.744, 3.539, 13.473], [7.108, 8.424, 6.464], [8.865, 2.336, 18.306], [5.492, 5.781, 6.098], [1.964, 9.177, 6.335], [6.688, 8.946, 10.474], [6.676, 8.501, 13.051], [1.657, 3.068, 8.1], [7.347, 8.009, 8.024], [1.84, 3.584, 11.027], [8.251, 6.828, 10.248], [6.373, 9.893, 6.305], [6.6, 10.004, 17.02], [3.375, 3.045, 10.916], [10.379, 9.317, 10.405], [0.985, 2.749, 5.086], [1.237, 5.369, 5.213], [8.1, 1.785, 10.023], [6.233, 7.219, 5.832], [6.572, 4.59, 5.772], [0.334, 4.105, 5.783], [9.043, 7.002, 12.846], [9.713, 5.001, 11.367], [1.95, 8.933, 22.075], [0.186, 3.999, 23.89], [3.698, 7.819, 22.362], [5.444, 6.412, 21.876], [9.319, 10.021, 18.26], [3.75, 2.123, 20.13], [7.203, 1.192, 23.827], [9.761, 8.704, 16.676], [3.694, 4.003, 23.888], [0.193, 1.19, 23.833], [3.692, 2.568, 22.364], [5.594, 7.43, 18.201], [0.198, 7.816, 22.368], [5.154, 3.08, 16.61], [7.19, 4.002, 23.886], [3.912, 1.553, 16.883], [9.394, 4.431, 13.937], [0.795, 4.702, 16.432], [2.737, 6.11, 17.766], [8.941, 5.152, 23.463], [7.066, 2.662, 20.3], [0.051, 3.595, 17.843], [1.937, 1.156, 21.878], [7.365, 3.772, 18.603], [7.158, 5.257, 19.936], [4.861, 10.391, 16.206], [1.94, 5.151, 23.463], [7.089, 9.025, 18.609], [5.442, 3.684, 22.068], [8.852, 6.53, 19.683], [3.691, 6.443, 23.83], [0.188, 2.566, 22.361], [3.705, 9.251, 23.89], [5.618, 1.303, 19.823], [0.249, 6.985, 20.135], [5.443, 5.153, 23.457], [7.198, 9.252, 23.888], [5.449, 8.936, 22.067], [5.364, 6.103, 19.752], [0.058, 1.59, 20.078], [8.941, 6.412, 21.882], [2.057, 5.862, 19.739], [7.48, 10.695, 19.81], [8.951, 10.404, 23.459], [8.952, 8.934, 22.075], [7.212, 7.749, 20.277], [1.313, 4.0, 19.27], [3.687, 8.944, 17.159], [0.203, 9.249, 23.896], [5.407, 4.744, 17.934], [7.805, 2.64, 14.961], [1.983, 1.483, 19.487], [7.194, 2.568, 22.357], [5.451, 10.401, 23.458], [8.473, 7.626, 17.992], [7.348, 3.792, 16.405], [5.446, 1.159, 21.876], [7.189, 6.444, 23.835], [7.198, 7.819, 22.362], [3.695, 1.192, 23.832], [1.94, 3.68, 22.078], [8.947, 1.159, 21.872], [1.935, 6.408, 21.88], [3.558, 7.659, 20.029], [2.642, 6.636, 15.173], [3.759, 5.081, 20.222], [8.294, 8.824, 15.202], [0.192, 6.441, 23.84], [1.95, 10.401, 23.464], [5.548, 8.277, 15.31], [8.94, 3.686, 22.07], [1.363, 6.365, 16.371], [7.722, 0.26, 12.202], [3.612, 9.033, 18.908], [0.793, 7.672, 17.394], [9.172, 4.907, 18.493], [10.205, 6.87, 15.372], [1.86, 5.217, 11.155], [7.322, 6.456, 14.751], [9.647, 2.094, 15.611], [2.304, 10.126, 19.26], [6.141, 1.663, 15.409], [1.738, 1.936, 14.717], [6.084, 2.205, 18.119], [4.476, 6.655, 16.446], [0.646, 1.224, 15.894], [3.104, 6.775, 11.686], [9.014, 6.149, 14.369], [0.465, 10.041, 15.787], [3.932, 10.461, 14.451], [5.107, 9.894, 19.312], [9.029, 2.46, 12.351], [4.834, 4.579, 15.037], [3.093, 1.329, 13.848], [9.062, 0.904, 19.348]]}, "run_times": ["melt and quench of 2 cells with the learned potential PET-MAD, 64 runs (168 atoms): 2,099 to 6,248 s each on 4 vCPUs (AMD EPYC, Intel Xeon).", "r²SCAN relaxation, 127 runs (168 atoms): 336 to 10,335 s each on 16 vCPUs (AMD EPYC, Intel Xeon).", "HSE06 single point, 4 runs (168 atoms): 605 to 1,280 s each on 16 vCPUs (AMD EPYC, Intel Xeon)."]}